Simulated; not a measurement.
{"formula": "RbEuO2", "space_group": "R-3m", "property": "Mössbauer parameters", "of": {"nucleus": "151Eu"}, "method": {"name": "r²SCAN", "program": "dft", "known_error": "In our tests its isomer shifts missed 26 measured ones by 1.3 mm/s on average, of a range of 14."}, "notes": ["The parameters are for atoms at rest. Velocities are for the γ ray of 21.54 keV. The coupling is eQVzz, for the ground level's tabulated quadrupole moment Q of +903 mb (Stone, IAEA, INDC(NDS)-0833, 2021).", "The isomer shift is against EuF₃, from the density at the nucleus by a straight line that is fitted to the measured shifts of 26 sites. It spreads the shifts of Eu(II) about half as widely again as they are measured. For Eu(III) it has held only in oxides and a fluoride. Beside Cl and Br, r²SCAN left that ion partly divalent, and its shift 4 mm/s too low. We haven't compared this nucleus's calculated couplings with measured ones.", "Spin–orbit coupling is left out, which can move the gradients at and beside Eu. In our tests it moved some heavy elements' by next to nothing, and Bi's in Bi₂Se₃ by over half.", "The gradients are those of the magnetic state, whose order, uneven filling of the orbitals or slight distortion can give a site a gradient or an asymmetry that the structure's symmetry forbids.", "The line was fitted to shifts from −13.6 to +0.8 mm/s, so one outside that range may be further off.", "The remaining notes are on the crystal's structure and ground state.", "r²SCAN puts Eu's filled 4f levels too high, which narrows the gap of a compound of divalent Eu or closes it, and its volume can be 5% too small. It also binds trivalent Eu too weakly, by about 0.6 eV for each Eu atom beyond its usual error, in our test against measurement.", "Beside the open 4f shell of trivalent Ce, Eu or Yb, the gap in r²SCAN usually opens at the 4f levels, and was 4 to 8 times too narrow in our tests on five oxides.", "r²SCAN can choose the wrong magnetic order, or give one to a crystal that really has none."], "caution": "The crystal's structure or ground state is in some doubt; see the notes after the results.", "structure": {"cell": {"a": 3.581, "c": 19.412}, "sites": [["Rb", "3a", 0, 0, 0], ["Eu", "3b", 0, 0, 0.5], ["O", "6c", 0, 0, 0.2258]], "relaxed_in": "r²SCAN", "starting_structure": "a measured one from the Crystallography Open Database"}, "values": {"sites": {"Eu": {"isomer_shift_mm_per_s": 1.3, "quadrupole_coupling_mm_per_s": null}}}, "ground_state": {"method": "r²SCAN", "program": "dft", "energy_above_hull_meV_per_atom": 0, "magnetic_order": "ferromagnetic", "kind_of_order_is_decided_in_this_method": false}, "notes_on_the_results": {"notes": ["At Eu the calculation gives a quadrupole coupling eQVzz of +22.34 mm/s, from Vzz = +17.8 along c and η = 0, with Vzz in 10²¹ V/m².", "No quadrupole coupling is given as a value, since the f shell isn't half full, and this calculation can't be relied on for which of its orbitals are filled.", "No hyperfine field is given, since in our tests at Eu and Gd its contact part was 3 to 8 times the whole measured field.", "The remaining notes are on the crystal's structure and ground state.", "Its Eu has a moment of about 6 μB, which marks it as trivalent, or nearly so. The real trivalent ion has no moment in its ground state, since its orbital moment, which is left out here, cancels its spin. r²SCAN also puts its one empty majority-spin 4f level at or just above the Fermi level, which closes any real gap or makes it far too narrow.", "The magnetic order is undecided, since the lowest states are too close to rank with confidence."]}, "run_times": {"this_property": ["r²SCAN single point with electric field gradients (4 atoms, 578 k-points, spin-polarised): 21 s on 4 vCPUs (AMD EPYC)."]}}